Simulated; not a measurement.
{"formula": "La12Co2Ir5", "space_group": "C2/m", "property": "plasma frequency and Fermi velocity", "method": {"name": "r²SCAN", "program": "The DFT code and BoltzTraP2 26.3.1", "known_error": "In our tests on 28 metals, its plasma frequencies missed the measured ones by 13% in the median and were mostly too high, most of all in the magnets Fe and FeSn, at 1.7 and 2.6 times the measured."}, "notes": ["BoltzTraP2 interpolated the bands from 2240 irreducible k-points. The sums over the Fermi surface are at 300 K, without spin–orbit coupling. The plasma frequency is Drude's, unscreened. All electrons are taken to have one mean free path λ, which isn't calculated. Correlations that make electrons heavier are left out.", "The remaining notes are on the crystal's structure and ground state.", "r²SCAN puts the magnetic metals Cr, Fe and Co too low in energy beside many of their compounds, so one that has been made can seem unstable, most of all where that element is among its competing phases."], "caution": "The crystal's structure or ground state is in some doubt; see the notes after the results.", "structure": {"cell": {"a": 15.965, "b": 7.467, "c": 9.636, "beta": 106.49}, "sites": [["La", "4i", 0.0438, 0, 0.7983], ["La", "4i", 0.495, 0, 0.2021], ["La", "8j", 0.1497, 0.2528, 0.5564], ["La", "8j", 0.1729, 0.2518, 0.1085], ["Co", "4g", 0, 0.187, 0], ["Ir", "2c", 0, 0, 0.5], ["Ir", "4i", 0.3044, 0, 0.6486], ["Ir", "4i", 0.3197, 0, 0.1622]], "relaxed_in": "r²SCAN", "starting_structure": "a calculated one from the Alexandria database"}, "values": {"plasma_frequency_eV": 2.05, "rms_fermi_velocity_1e5_m_per_s": 2.39, "resistivity_times_mean_free_path_1e-16_ohm_m2": 30.1, "lowest_plasma_frequency_eV": 1.78, "highest_plasma_frequency_eV": 2.27, "resistivity_times_mean_free_path_along_best_axis_1e-16_ohm_m2": 25.7, "resistivity_times_mean_free_path_along_worst_axis_1e-16_ohm_m2": 35.9}, "ground_state": {"method": "r²SCAN", "program": "dft", "energy_above_hull_meV_per_atom": 70, "magnetic_order": "none"}, "notes_on_the_results": {"notes": ["The plasma frequency is 2.27 eV at 13° from a, 2.07 at 13° from the normal to the ab plane and 1.78 along b, with a root mean square of 2.05. On their own k-mesh, these sums have 0.81 states per eV and atom at the Fermi level.", "The resistivity times λ is 25.7 × 10⁻¹⁶ Ω m² at 15° from a, 30.3 at 15° from the normal to the ab plane and 35.9 along b, with a harmonic mean of 30.1.", "The remaining notes are on the crystal's structure and ground state.", "The crystal's relaxation moved far from the starting structure."]}, "run_times": {"this_property": ["r²SCAN single point with band energies, 12 runs (19 atoms, 96 k-points): from 61 s (bands at 50 k-points) to 3.5 min (bands at 746 k-points) on 16 vCPUs (Intel Xeon), summing to 28 min.", "BoltzTraP2, band interpolation and Boltzmann transport, 5 runs (19 atoms, 11 bands): from 3 s (50 irreducible k-points) to 26 s (2,240 irreducible k-points) on 4 vCPUs (AMD EPYC), summing to 39 s.", "Together these used 7.6 vCPU-hours."]}}